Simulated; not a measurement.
{"material": "SrSnO₃/Ba₀.₅Pb₀.₅Zr₀.₂₅Ti₀.₇₅O₃ on Ba₀.₅Pb₀.₅Zr₀.₂₅Ti₀.₇₅O₃(001)", "family": "junctions of perovskite oxides", "design": {"substrate": "Ba0.5Pb0.5Zr0.25Ti0.75O3", "face": "001", "first": "SrSnO3", "second": "Ba0.5Pb0.5Zr0.25Ti0.75O3"}, "junction": "SrSnO₃/Ba₀.₅Pb₀.₅Zr₀.₂₅Ti₀.₇₅O₃ on Ba₀.₅Pb₀.₅Zr₀.₂₅Ti₀.₇₅O₃(001)", "structure": "perovskite", "substrate": "Ba₀.₅Pb₀.₅Zr₀.₂₅Ti₀.₇₅O₃", "face": "(001)", "method": {"program": "dft", "version": "0.2.0 for most permittivities and relaxations of superlattices", "settings": "PAW at 520 eV. Each layer is relaxed in r²SCAN as a strained bulk crystal. Its band edges are those of a dielectric-dependent hybrid, which is PBE0 with its share of exact exchange set once to the inverse of the layer's electronic permittivity in r²SCAN. r²SCAN adds the shifts from a finer k-mesh and from spin–orbit coupling. The potentials at the atoms of an r²SCAN superlattice line up the two layers, whose middles are held while the interfaces relax, and the barriers are the mean of its two interfaces'."}, "check_against_measurements": {"summary": "The barrier for holes was compared with five measured junctions (Schafranek et al., 2011; Treske et al., 2015; Baniecki et al., 2017; Kim et al., 2019; Hoffmann et al., 2026), which are too few for a verdict. Two of the five are photoemission values that their authors think 0.3 and 0.4 eV too small, and two more junctions were left out since laboratories disagree. Its mean error was 0.58 eV in a value, more than the measured values' mean size of 0.34 eV, and 0.43 eV in a change between two junctions, which beats predicting no change (0.73 eV) only through one of the five. Two barriers calculated as 1.1 eV were measured as 0.16 and 0.30 eV, and one calculated as −0.54 eV as 0.15 eV. HSE06, which hadn't been chosen beforehand, did better on the same five, with 0.37 eV in a value and 0.16 eV in a change. The barrier for electrons did worse than predicting no change, with a mean error of 1.2 eV on six junctions, whose values were derived from valence offsets and gaps, or from tunnelling fits that their authors call underestimates (Kim et al., 2017 and 2019; Cho et al., 2021). Alloys and the gaps are unchecked.", "properties": {"barrier for holes": {"bar": "missed, with too few cases, an error in a change of 0.43 eV, against a bar of 0.35 and 0.73 for predicting no change, and an error in a value of 0.58 eV, against a bar of 0.17", "least_change_taken_as_resolved": "0.75 eV"}}, "failed": {"barrier for electrons": "an error in a change of 0.83 eV, against a bar of 0.13 and 0.27 for predicting no change"}}, "warnings": "An alloy is one small ordered cell, the interfaces are undoped, and the atoms don't vibrate. Whether a layer could be grown, or would relax its strain, separate or take another structure, is untested. Each bulk layer keeps a centre of inversion, so a ferroelectric is calculated unpolarised. The superlattice's free planes can polarise. In five junctions with a titanate, barring their moves in the plane changed the r²SCAN line-up by up to 0.05 eV. Relaxed in the DFT code's r²SCAN, eleven alloys' lattice constants lay from 0.1% below to 0.8% above the interpolated ones, so an alloy's strains can be out by that much. Two B cations in equal amounts are in rock-salt order, whose gap may be far from a random alloy's. The layers share an AO plane at one interface and a BO₂ plane at the other, and the barriers are the mean of the two. Those planes leave no charge even where the cations' valences differ, so any electron gas is left out.", "definitions": "The barrier for electrons is the second layer's conduction edge less the first's, and that for holes is the first's valence edge less the second's. Of the four methods, the last is the result, and the only one that the check against measurements speaks of. The substrate only sets the lattice in the plane. Strain is positive under tension, against a lattice that in an alloy is interpolated linearly between calculated ones.", "barriers_from_the_first_layer_into_the_second_eV": {"r²SCAN": {"electrons": -0.362, "holes": -0.467}, "HSE06": {"electrons": -0.071, "holes": -0.832}, "dielectric-dependent hybrid": {"electrons": -0.351, "holes": -1.288}, "that hybrid with spin–orbit coupling": {"electrons": -0.375, "holes": -1.295}}, "calculated_alignment": "straddling (type I)", "layers": [{"material": "SrSnO₃", "is_an_ordered_model_of_an_alloy": false, "strains_along_the_cell_vectors_in_the_plane_percent": [-0.77, -0.77], "principal_strains_in_the_plane_percent": [-0.77, -0.77], "strain_along_the_growth_percent": 0.57, "mean_bonds_A": {"Sn–O": 2.054}, "mean_B_O_B_angles_degrees": {"in the plane": 157.4, "across the plane": 159.4}, "electronic_permittivity_r2scan": 3.96, "share_of_exact_exchange": 0.253, "orbitals_of_the_edges_r2scan": {"valence": {"O 2p": 0.992, "Sr 4p": 0.005}, "conduction": {"O 2s": 0.241, "O 2p": 0.201, "Sn 5s": 0.458, "Sr 4s": 0.008, "Sr 5s": 0.092}}, "gap_eV": {"r²SCAN": 2.74, "HSE06": 3.661, "dielectric-dependent hybrid": 4.416, "that hybrid with spin–orbit coupling": 4.421}, "structure_before_relaxing_A": {"symbols": ["O", "O", "O", "O", "O", "O", "O", "O", "O", "O", "O", "O", "Sn", "Sn", "Sn", "Sn", "Sr", "Sr", "Sr", "Sr"], "cell": [[5.679, 0.0, 0.0], [0.0, 5.679, 0.0], [0.0, 0.0, 8.131569]], "positions": [[1.277775, 1.561725, -0.203278], [4.117275, 1.277775, 0.203278], [1.561725, 4.401225, -0.203278], [4.401225, 4.117275, 0.203278], [0.283966, 0.0, 2.032892], [2.555534, 2.8395, 2.032892], [1.277775, 1.561725, 4.269062], [4.117275, 1.277775, 3.862506], [1.561725, 4.401225, 4.269062], [4.401225, 4.117275, 3.862506], [-0.283966, 0.0, 6.098676], [3.123466, 2.8395, 6.098676], [0.0, 0.0, 0.0], [2.8395, 2.8395, 0.0], [0.0, 0.0, 4.065784], [2.8395, 2.8395, 4.065784], [2.8395, 0.0, 2.032892], [0.0, 2.8395, 2.032892], [2.8395, 0.0, 6.098676], [0.0, 2.8395, 6.098676]]}, "structure_after_relaxing_A": {"symbols": ["O", "O", "O", "O", "O", "O", "O", "O", "O", "O", "O", "O", "Sn", "Sn", "Sn", "Sn", "Sr", "Sr", "Sr", "Sr"], "cell": [[5.679, 0.0, 0.0], [0.0, 5.679, 0.0], [0.0, 0.0, 8.13999]], "positions": [[1.212877, 1.625085, 7.864488], [4.052377, 1.214415, 0.275503], [1.626623, 4.464585, 7.864488], [4.466123, 4.053915, 0.275503], [0.362592, 0.069297, 2.034998], [2.476908, 2.908797, 2.034998], [1.212877, 1.625085, 4.345498], [4.052377, 1.214415, 3.794493], [1.626623, 4.464585, 4.345498], [4.466123, 4.053915, 3.794493], [5.316408, -0.069297, 6.104993], [3.202092, 2.770203, 6.104993], [0.0, 0.0, -0.0], [2.8395, 2.8395, -0.0], [0.0, 0.0, 4.069995], [2.8395, 2.8395, 4.069995], [2.868997, -0.152446, 2.034998], [-0.029497, 2.687054, 2.034998], [2.810003, 0.152446, 6.104993], [0.029497, 2.991946, 6.104993]]}}, {"material": "Ba₀.₅Pb₀.₅Zr₀.₂₅Ti₀.₇₅O₃", "is_an_ordered_model_of_an_alloy": true, "strains_along_the_cell_vectors_in_the_plane_percent": [0.0, 0.0], "principal_strains_in_the_plane_percent": [-0.0, -0.0], "strain_along_the_growth_percent": 0.32, "mean_bonds_A": {"Zr–O": 2.083, "Ti–O": 1.986}, "mean_B_O_B_angles_degrees": {"in the plane": 179.2, "across the plane": 178.0}, "electronic_permittivity_r2scan": 6.23, "share_of_exact_exchange": 0.161, "orbitals_of_the_edges_r2scan": {"valence": {"O 2p": 0.776, "Pb 6s": 0.218}, "conduction": {"Ti 3d": 0.997}}, "gap_eV": {"r²SCAN": 1.912, "HSE06": 2.758, "dielectric-dependent hybrid": 2.777, "that hybrid with spin–orbit coupling": 2.751}, "structure_before_relaxing_A": {"symbols": ["O", "O", "O", "O", "O", "O", "O", "O", "O", "O", "O", "O", "Zr", "Ti", "Ti", "Ti", "Ba", "Pb", "Ba", "Pb"], "cell": [[5.679, 0.0, 0.0], [0.0, 5.679, 0.0], [0.0, 0.0, 8.031]], "positions": [[1.277775, 1.561725, -0.200783], [4.117275, 1.277775, 0.200783], [1.561725, 4.401225, -0.200783], [4.401225, 4.117275, 0.200783], [0.283939, 0.0, 2.00775], [2.555561, 2.8395, 2.00775], [1.277775, 1.561725, 4.216283], [4.117275, 1.277775, 3.814717], [1.561725, 4.401225, 4.216283], [4.401225, 4.117275, 3.814717], [-0.283939, 0.0, 6.02325], [3.123439, 2.8395, 6.02325], [0.0, 0.0, 0.0], [2.8395, 2.8395, 0.0], [0.0, 0.0, 4.0155], [2.8395, 2.8395, 4.0155], [2.8395, 0.0, 2.00775], [0.0, 2.8395, 2.00775], [2.8395, 0.0, 6.02325], [0.0, 2.8395, 6.02325]]}, "structure_after_relaxing_A": {"symbols": ["O", "O", "O", "O", "O", "O", "O", "O", "O", "O", "O", "O", "Zr", "Ti", "Ti", "Ti", "Ba", "Pb", "Ba", "Pb"], "cell": [[5.679, 0.0, 0.0], [0.0, 5.679, 0.0], [0.00776, 9e-06, 8.056862]], "positions": [[1.480489, 1.463194, 8.055368], [4.205828, 1.462742, 0.001375], [1.480933, 4.216267, 8.055487], [4.206271, 4.215816, 0.001494], [0.015588, 0.000157, 2.09609], [2.783088, 2.83942, 2.052733], [1.410805, 1.434364, 4.031226], [4.276034, 1.434443, 4.025749], [1.410726, 4.244567, 4.031113], [4.275955, 4.244646, 4.025636], [5.671172, -0.000147, 5.960772], [2.903672, 2.83959, 6.004129], [-0.0, -0.0, 0.0], [2.8395, 2.8395, 0.0], [0.00388, 5e-06, 4.028431], [2.84338, 2.839505, 4.028431], [2.858171, -2.5e-05, 2.043904], [0.120961, 2.839439, 2.110867], [2.82859, 3.5e-05, 6.012958], [-0.1132, 2.839571, 5.945995]]}}], "superlattice": {"thicknesses_A": {"Ba₀.₅Pb₀.₅Zr₀.₂₅Ti₀.₇₅O₃": 22.2, "SrSnO₃": 26.5}, "atoms_held": [1, 3, 6, 8, 11, 14, 17, 20, 23, 26, 29, 31, 34, 36, 39, 42, 45, 48, 51, 53, 56, 59, 63, 66, 70, 73, 76, 79, 82, 85, 89, 92, 95, 98, 102, 105, 108, 111, 115, 118], "structure_before_relaxing_A": {"symbols": ["O", "O", "O", "O", "O", "O", "O", "O", "O", "O", "O", "O", "O", "O", "O", "O", "O", "O", "O", "O", "O", "O", "O", "O", "O", "O", "O", "O", "O", "O", "O", "O", "O", "Zr", "Zr", "Zr", "Ti", "Ti", "Ti", "Ti", "Ti", "Ti", "Ti", "Ti", "Ba", "Ba", "Ba", "Pb", "Pb", "Pb", "Ba", "Ba", "Pb", "Pb", "Pb", "O", "O", "O", "O", "O", "O", "O", "O", "O", "O", "O", "O", "O", "O", "O", "O", "O", "O", "O", "O", "O", "O", "O", "O", "O", "O", "O", "O", "O", "O", "O", "O", "O", "O", "O", "O", "O", "O", "O", "Sn", "Sn", "Sn", "Sn", "Sn", "Sn", "Sn", "Sn", "Sn", "Sn", "Sn", "Sn", "Sn", "Sr", "Sr", "Sr", "Sr", "Sr", "Sr", "Sr", "Sr", "Sr", "Sr", "Sr", "Sr", "Sr"], "cell": [[5.679, 0.0, 0.0], [0.0, 5.679, 0.0], [0.02134, 2.5e-05, 48.611338]], "positions": [[1.494069, 1.463209, 48.609844], [1.480489, 1.463194, 8.055368], [1.488249, 1.463203, 16.11223], [4.213588, 1.462751, 8.058237], [4.221348, 1.46276, 16.115099], [1.494513, 4.216282, 48.609963], [1.480933, 4.216267, 8.055487], [1.488693, 4.216276, 16.112349], [4.214031, 4.215825, 8.058356], [4.221791, 4.215834, 16.115218], [0.015588, 0.000157, 2.09609], [0.023348, 0.000166, 10.152952], [0.031108, 0.000175, 18.209814], [2.783088, 2.83942, 2.052733], [2.790848, 2.839429, 10.109595], [2.798608, 2.839438, 18.166457], [1.410805, 1.434364, 4.031226], [1.418565, 1.434373, 12.088088], [1.426325, 1.434382, 20.14495], [4.276034, 1.434443, 4.025749], [4.283794, 1.434452, 12.082611], [4.291554, 1.434461, 20.139473], [1.410726, 4.244567, 4.031113], [1.418486, 4.244576, 12.087975], [1.426246, 4.244585, 20.144837], [4.275955, 4.244646, 4.025636], [4.283715, 4.244655, 12.082498], [4.291475, 4.244664, 20.13936], [5.671172, 5.678853, 5.960772], [5.678932, 5.678862, 14.017634], [2.903672, 2.83959, 6.004129], [2.911432, 2.839599, 14.060991], [2.919192, 2.839608, 22.117853], [-0.0, -0.0, 0.0], [0.00776, 9e-06, 8.056862], [0.01552, 1.8e-05, 16.113724], [2.84726, 2.839509, 8.056862], [2.85502, 2.839518, 16.113724], [0.00388, 5e-06, 4.028431], [0.01164, 1.4e-05, 12.085293], [0.0194, 2.3e-05, 20.142155], [2.84338, 2.839505, 4.028431], [2.85114, 2.839514, 12.085293], [2.8589, 2.839523, 20.142155], [2.858171, 5.678975, 2.043904], [2.865931, 5.678984, 10.100766], [2.873691, 5.678993, 18.157628], [0.120961, 2.839439, 2.110867], [0.128721, 2.839448, 10.167729], [0.136481, 2.839457, 18.224591], [2.82859, 3.5e-05, 6.012958], [2.83635, 4.4e-05, 14.06982], [5.5658, 2.839571, 5.945995], [5.57356, 2.83958, 14.002857], [5.58132, 2.839589, 22.059719], [1.234217, 1.62511, 23.915866], [1.234217, 1.62511, 32.055856], [1.234217, 1.62511, 40.195846], [4.073717, 1.21444, 24.466871], [4.073717, 1.21444, 32.606861], [4.073717, 1.21444, 40.746851], [4.052377, 1.214415, 0.275503], [1.647963, 4.46461, 23.915866], [1.647963, 4.46461, 32.055856], [1.647963, 4.46461, 40.195846], [4.487463, 4.05394, 24.466871], [4.487463, 4.05394, 32.606861], [4.487463, 4.05394, 40.746851], [4.466123, 4.053915, 0.275503], [0.383932, 0.069322, 26.226366], [0.383932, 0.069322, 34.366356], [0.383932, 0.069322, 42.506346], [2.498248, 2.908822, 26.226366], [2.498248, 2.908822, 34.366356], [2.498248, 2.908822, 42.506346], [1.234217, 1.62511, 28.536866], [1.234217, 1.62511, 36.676856], [1.234217, 1.62511, 44.816846], [4.073717, 1.21444, 27.985861], [4.073717, 1.21444, 36.125851], [4.073717, 1.21444, 44.265841], [1.647963, 4.46461, 28.536866], [1.647963, 4.46461, 36.676856], [1.647963, 4.46461, 44.816846], [4.487463, 4.05394, 27.985861], [4.487463, 4.05394, 36.125851], [4.487463, 4.05394, 44.265841], [5.337748, 5.609728, 22.156371], [5.337748, 5.609728, 30.296361], [5.337748, 5.609728, 38.436351], [5.337748, 5.609728, 46.576341], [3.223432, 2.770228, 30.296361], [3.223432, 2.770228, 38.436351], [3.223432, 2.770228, 46.576341], [0.02134, 2.5e-05, 24.191368], [0.02134, 2.5e-05, 32.331358], [0.02134, 2.5e-05, 40.471348], [2.86084, 2.839525, 24.191368], [2.86084, 2.839525, 32.331358], [2.86084, 2.839525, 40.471348], [2.8395, 2.8395, -0.0], [0.02134, 2.5e-05, 28.261363], [0.02134, 2.5e-05, 36.401353], [0.02134, 2.5e-05, 44.541343], [2.86084, 2.839525, 28.261363], [2.86084, 2.839525, 36.401353], [2.86084, 2.839525, 44.541343], [2.890337, 5.526579, 26.226366], [2.890337, 5.526579, 34.366356], [2.890337, 5.526579, 42.506346], [5.670843, 2.687079, 26.226366], [5.670843, 2.687079, 34.366356], [5.670843, 2.687079, 42.506346], [2.831343, 0.152471, 22.156371], [2.831343, 0.152471, 30.296361], [2.831343, 0.152471, 38.436351], [2.831343, 0.152471, 46.576341], [0.050837, 2.991971, 30.296361], [0.050837, 2.991971, 38.436351], [0.050837, 2.991971, 46.576341]]}, "structure_after_relaxing_A": {"symbols": ["O", "O", "O", "O", "O", "O", "O", "O", "O", "O", "O", "O", "O", "O", "O", "O", "O", "O", "O", "O", "O", "O", "O", "O", "O", "O", "O", "O", "O", "O", "O", "O", "O", "Zr", "Zr", "Zr", "Ti", "Ti", "Ti", "Ti", "Ti", "Ti", "Ti", "Ti", "Ba", "Ba", "Ba", "Pb", "Pb", "Pb", "Ba", "Ba", "Pb", "Pb", "Pb", "O", "O", "O", "O", "O", "O", "O", "O", "O", "O", "O", "O", "O", "O", "O", "O", "O", "O", "O", "O", "O", "O", "O", "O", "O", "O", "O", "O", "O", "O", "O", "O", "O", "O", "O", "O", "O", "O", "O", "Sn", "Sn", "Sn", "Sn", "Sn", "Sn", "Sn", "Sn", "Sn", "Sn", "Sn", "Sn", "Sn", "Sr", "Sr", "Sr", "Sr", "Sr", "Sr", "Sr", "Sr", "Sr", "Sr", "Sr", "Sr", "Sr"], "cell": [[5.679, 0.0, 0.0], [0.0, 5.679, 0.0], [0.02134, 2.5e-05, 48.611338]], "positions": [[1.286067, 1.617336, 48.378155], [1.480489, 1.463194, 8.055368], [1.440657, 1.498633, 16.114175], [4.213588, 1.462751, 8.058237], [4.184519, 1.451096, 16.108662], [1.669215, 4.466178, 48.393082], [1.480933, 4.216267, 8.055487], [1.479902, 4.231514, 16.094356], [4.214031, 4.215825, 8.058356], [4.198769, 4.222408, 16.117026], [0.078167, -0.088855, 2.102388], [0.023348, 0.000166, 10.152952], [0.040718, 0.072336, 18.224238], [2.881793, 2.829737, 2.099964], [2.790848, 2.839429, 10.109595], [2.706105, 2.844347, 18.173109], [1.457713, 1.386467, 4.081819], [1.418565, 1.434373, 12.088088], [1.353289, 1.449397, 20.21923], [4.309198, 1.362759, 4.036928], [4.283794, 1.434452, 12.082611], [4.206162, 1.448527, 20.10997], [1.476917, 4.210753, 4.082498], [1.418486, 4.244576, 12.087975], [1.398638, 4.335917, 20.224586], [4.337983, 4.200664, 4.011451], [4.283715, 4.244655, 12.082498], [4.215153, 4.299782, 20.129858], [5.66719, 5.578471, 5.969241], [5.678932, 5.678862, 14.017634], [2.962042, 2.840454, 6.021335], [2.911432, 2.839599, 14.060991], [2.866033, 2.812403, 22.089281], [-0.011163, 0.04209, -0.040977], [0.00776, 9e-06, 8.056862], [0.022158, -0.017988, 16.13229], [2.84726, 2.839509, 8.056862], [2.878213, 2.837139, 16.092238], [-0.061474, 0.085505, 4.029471], [0.01164, 1.4e-05, 12.085293], [0.102412, -0.037572, 20.192426], [2.672854, 2.855085, 4.059691], [2.85114, 2.839514, 12.085293], [3.050805, 2.847425, 20.147982], [2.807474, 5.679482, 2.075134], [2.865931, 5.678984, 10.100766], [2.893921, 5.673582, 18.167431], [-0.241863, 3.001472, 2.162482], [0.128721, 2.839448, 10.167729], [0.297554, 2.727555, 18.194059], [2.8121, 0.01126, 6.035262], [2.83635, 4.4e-05, 14.06982], [5.450319, 2.963791, 5.981129], [5.57356, 2.83958, 14.002857], [5.92344, 2.754668, 22.054372], [1.202672, 1.658654, 24.003816], [1.234217, 1.62511, 32.055856], [1.23905, 1.620759, 40.177396], [4.045422, 1.17532, 24.343663], [4.073717, 1.21444, 32.606861], [4.07841, 1.219311, 40.733826], [4.029663, 1.218878, 0.043126], [1.71518, 4.522097, 23.975386], [1.647963, 4.46461, 32.055856], [1.643631, 4.460407, 40.184792], [4.493539, 4.046882, 24.406697], [4.487463, 4.05394, 32.606861], [4.482421, 4.059728, 40.737093], [4.486338, 4.021924, 0.140261], [0.345577, 0.061688, 26.21305], [0.383932, 0.069322, 34.366356], [0.387731, 0.079795, 42.475878], [2.545005, 2.889666, 26.212685], [2.498248, 2.908822, 34.366356], [2.493962, 2.899666, 42.479806], [1.231215, 1.630698, 28.513089], [1.234217, 1.62511, 36.676856], [1.22974, 1.6252, 44.784136], [4.068917, 1.202473, 27.989867], [4.073717, 1.21444, 36.125851], [4.067457, 1.207414, 44.256184], [1.659396, 4.469749, 28.509518], [1.647963, 4.46461, 36.676856], [1.651137, 4.469171, 44.754583], [4.503575, 4.040474, 27.989926], [4.487463, 4.05394, 36.125851], [4.488252, 4.049888, 44.229959], [5.517659, 5.749915, 22.109171], [5.346631, 5.609211, 30.293008], [5.337748, 5.609728, 38.436351], [5.406262, 5.600459, 46.520231], [3.218953, 2.77055, 30.29337], [3.223432, 2.770228, 38.436351], [3.185048, 2.818113, 46.522873], [0.039172, -0.02542, 24.170664], [0.02134, 2.5e-05, 32.331358], [0.021293, 0.001245, 40.45587], [2.873714, 2.835235, 24.169963], [2.86084, 2.839525, 32.331358], [2.860753, 2.839052, 40.458106], [2.842847, 2.858459, -0.035152], [0.021316, -0.001955, 28.254598], [0.02134, 2.5e-05, 36.401353], [0.024814, -0.004805, 44.49323], [2.870427, 2.837885, 28.253864], [2.86084, 2.839525, 36.401353], [2.855288, 2.840006, 44.503883], [2.88962, 5.535955, 26.199902], [2.890337, 5.526579, 34.366356], [2.890347, 5.52606, 42.482102], [5.689914, 2.69161, 26.208133], [5.670843, 2.687079, 34.366356], [5.672277, 2.687598, 42.481313], [2.923864, 0.035122, 22.077055], [2.832846, 0.149848, 30.289313], [2.831343, 0.152471, 38.436351], [2.847996, 0.139918, 46.517203], [0.053365, 2.989471, 30.289183], [0.050837, 2.991971, 38.436351], [0.038513, 2.974159, 46.546144]]}}, "run_times": ["r²SCAN relaxation of a strained layer in the DFT code, 4 runs (20 atoms): 66 to 173 s each on 16 vCPUs (Intel Xeon).", "r²SCAN bands and permittivity of a strained layer in the DFT code, 2 runs (20 atoms): 121 to 192 s each on 16 vCPUs (Intel Xeon).", "r²SCAN, HSE06, dielectric-dependent hybrid and spin–orbit levels of a strained layer in the DFT code, 2 runs (20 atoms): 266 to 587 s each on 16 vCPUs (Intel Xeon).", "r²SCAN relaxation of the superlattice (120 atoms): 288 s on 16 vCPUs (AMD EPYC)."]}